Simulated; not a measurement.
{"formula": "Fe5Co3", "space_group": "Immm", "property": "magnetocrystalline anisotropy and orbital moments", "method": {"name": "r²SCAN with spin–orbit coupling, in the projected form, by second variation, summed by tetrahedra", "program": "dft", "known_error": "On 20 ferromagnetic metals in our tests, given their measured structures and orders, it had the measured easy direction for 16 and the anisotropy constant within a factor of two for 10, but another order can reverse its sign. r²SCAN has no unique form for spins that can tilt. On 60 random magnets with small cells, in the DFT code but with smearing, older PAW data and coarser k-meshes, the spin–orbit part in its multicollinear form, which we trust less, differed from the projected form's by a median of 21%, and had the other sign for 6. In the projected form, second variation came within 10% of self-consistent runs for 56 of the 58 of those that had both."}, "notes": ["The anisotropy is for 0 K, and includes the dipolar energy. We haven't tested the orbital moments against measurements.", "An element's sites are numbered as they come in the structure.", "The remaining notes are on the crystal's structure and ground state.", "r²SCAN puts the magnetic metals Cr, Fe and Co too low in energy beside many of their compounds, so one that has been made can seem unstable, most of all where that element is among its competing phases.", "r²SCAN can give a metal moments that are too large, or that the real one lacks, and can choose the wrong order."], "caution": "Some of these results are doubtful; see the notes after them.", "structure": {"cell": {"a": 2.834, "b": 4.012, "c": 16.151}, "sites": [["Fe", "2a", 0, 0, 0], ["Fe", "4i", 0, 0, 0.2478], ["Fe", "4j", 0.5, 0, 0.3759], ["Co", "2c", 0.5, 0.5, 0], ["Co", "4j", 0.5, 0, 0.1241]], "relaxed_in": "r²SCAN", "starting_structure": "a calculated one from the Alexandria database"}, "values": {"anisotropy_constant_MJ_per_m3": 0.03, "anisotropy_energy_meV_per_magnetic_atom": 0.0022, "easy_axis": "a", "hard_axis": "b", "direction_is_clear_of_the_k_point_error": false, "spin_magnetisation_T": 2.48, "orbital_moments_μB": {"spins along a": {"Fe1": 0.053, "Fe2": 0.051, "Fe3": 0.052, "Co1": 0.066, "Co2": 0.068}, "spins along c": {"Fe1": 0.053, "Fe2": 0.05, "Fe3": 0.052, "Co1": 0.066, "Co2": 0.066}}}, "ground_state": {"method": "r²SCAN", "program": "dft", "energy_above_hull_meV_per_atom": 1, "magnetic_order": "ferromagnetic"}, "notes_on_the_results": {"notes": ["Spin–orbit coupling is added to the collinear state by second variation. In r²SCAN the spin moments within atomic spheres are Fe1 3.06, Fe2 2.85, Fe3 3.02, Co1 1.94, Co2 1.95 μB. The magnetic atoms are taken to be those of Fe1, Fe2, Fe3, Co1 and Co2.", "The easiest direction comes out as a. Spins along c cost 0.0022 meV per magnetic atom more, and along b, the hardest, 0.0187. The barrier between the first two is K = 0.0305 MJ/m³, to within about 0.0309 from the k-points and how they are summed. K is too near its error, so which direction is easier isn't settled.", "In meV per magnetic atom, the energy along c less that along a is made of +0.0023 from spin–orbit coupling in second variation with smearing, −0.0008 from removing the smearing and +0.0007 from the dipolar fields between the atoms (without a sample's shape). Half the change in each element's spin–orbit energy is Fe −0.0034, Co +0.0056. That splits what two elements cause together equally between them, and would add up to the first part if second order were exact.", "Orbital moments are means over a site's atoms, projected on orthogonalised (Löwdin) atomic orbitals, in second variation, and positive where parallel to the atom's spin.", "The anisotropy field 2|K|/M would be 0.0308 T and the hardness 0.08, but no field, magnetic hardness or energy product is given as a value, since K's sign isn't settled.", "The elements' parts nearly cancel, so second variation may be far off a self-consistent result.", "The dipolar part is summed over the spin density of the run without spin–orbit coupling. It leaves out each atom's field on itself, taking an atom to be all the points that lie nearest to it. With touching spheres as the atoms, it would be +0.0006 meV per magnetic atom, in place of +0.0007.", "In its projected form, r²SCAN sees the spin density only along the direction that is being tested, so a tilt of the spins away from that direction has no exchange field.", "The finest k-mesh has 3,240 points. The directions' energies are summed on it by tetrahedra, which have no smearing but converge more slowly with the k-mesh. The density, the spin and orbital moments and the elements' shares have a Gaussian smearing of 0.1 eV. The PAW data and the cutoff, of 561 eV, are the defaults of the DFT code."]}, "run_times": {"this_property": ["r²SCAN single point (8 atoms, 405 k-points, spin-polarised): 22 s on 4 vCPUs (Intel Xeon).", "NumPy and SciPy, dipolar sum over the spin density: 3 s on 4 vCPUs (Intel Xeon).", "r²SCAN single point with force-theorem magnetic anisotropy, continued from the converged state (8 atoms, 405 k-points, 3,240-point k-mesh for the non-self-consistent bands, spin-polarised): 3.4 min on 4 vCPUs (Intel Xeon).", "Together these used 15 vCPU-minutes."]}}